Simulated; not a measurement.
{"formula": "KLaFe(CN)6", "space_group": "P-31c", "property": "Seebeck coefficient against doping and temperature", "of": {"carriers": "electrons"}, "method": {"name": "Boltzmann equation at a constant relaxation time, on HSE06's bands with spin–orbit coupling, as our own script fitted them to its levels and r²SCAN's", "program": "The DFT code and BoltzTraP2 26.3.1", "known_error": "In our only tests with gaps over 1 eV in r²SCAN, on three oxides and TiCoSb, whose gaps reach 2.2 eV, it fell short of all 14 measured coefficients, typically by a third."}, "notes": ["BoltzTraP2 interpolated the bands from 12 k-points that symmetry leaves distinct, and misses further points near the edges by about 5 meV.", "Each mass is that of one parabolic band with as many electrons and the same conductivity or Seebeck coefficient.", "The values without an axis are for grains of all orientations side by side.", "While one sign of carrier conducts, the coefficient depends on how the relaxation time changes with energy, and not on its length. The second set of values has scattering in proportion to the density of states, which in doped crystals missed measurements by more, nearly always falling short, and sometimes had the wrong sign.", "Doping only moves the Fermi level in the static crystal's bands, which is crude at 10²¹ per cm³. Phonon drag and polarons are left out, and whether the crystal can be so doped or so heated isn't calculated.", "The remaining notes are on the crystal's structure and ground state.", "The gap in r²SCAN is typically 20 to 30% too narrow, by our tests."], "caution": "Some of these results are doubtful; see the notes after them.", "values": {"seebeck_coefficient_microvolt_per_K": null}, "structure": {"cell": {"a": 7.164, "c": 12.322}, "sites": [["K", "2c", "1/3", "2/3", 0.25], ["La", "2d", "2/3", "1/3", 0.25], ["Fe", "2b", 0, 0, 0], ["C", "12i", 0.0225, 0.2246, 0.5871], ["N", "12i", 0.038, 0.3666, 0.6411]], "relaxed_in": "r²SCAN", "starting_structure": "a measured one from the Crystallography Open Database"}, "ground_state": {"method": "r²SCAN", "program": "dft", "energy_above_hull_meV_per_atom": 131, "magnetic_order": "none"}, "notes_on_the_results": {"notes": ["The fit to HSE06's levels misses by more than our check allows. So the figures are only a guide, and aren't counted as this crystal's values.", "The electrons are so heavy that they may hop rather than move in bands, which the calculation assumes.", "The bands are r²SCAN's, corrected by a fit to HSE06's own levels at 14 k-points. Near the edges the fit misses a point that is left out of it by about 37 meV, on average.", "The bands have a gap of 5.15 eV, against a gap of 3.76 eV in r²SCAN with spin–orbit coupling. HSE06 places f bands only roughly, so these results would be unreliable if the narrow f bands of La lay near a band edge, which this calculation doesn't tell.", "Within 0.3 eV of their bottom, the conduction bands have minima at Γ (one valley), at a point near k = (0.67, −0.33, 0.03) (2 valleys, 0.04 eV higher), at Γ (one valley, 0.09 eV higher), at a point near k = (0.33, 0.33, 0.17) (2 valleys, 0.12 eV higher) and further off at other points. Here k is in the reciprocal axes of the conventional cell. Near the conduction band's bottom the fit misses one of HSE06's own levels by 70 meV, so a valley there may be only the fit's, and the electrons' masses and coefficients may be well off. Valleys with a barrier of under 15 meV between them count as one.", "The highest power factor is sought among the dopings of 10¹⁷ to 10²¹ per cm³ that give the coefficient the carriers' own sign, and leave the Fermi level within 0.5 eV of the gap. At 600 and 900 K it is still rising at one of those limits."]}, "run_times": {"this_property": ["r²SCAN+SOC single point with band energies, 4 runs (30 atoms, 32 k-points): from 19 s (bands at 4 k-points) to 60 s (bands at 32 k-points) on 16 vCPUs (Intel Xeon), summing to 2.4 min.", "Gaussian-process model of a hybrid's correction to the bands, 3 runs: 1 to 2 s each on 4 vCPUs (Intel Xeon), summing to 5 s.", "HSE06+SOC single point with band energies, 2 runs (30 atoms, 12 k-points, bands at 5 k-points, light settings): 3.9 to 7.0 min each on 32 vCPUs (Intel Xeon).", "BoltzTraP2, band interpolation and Boltzmann transport (30 atoms, 24 bands, 12 irreducible k-points): 5 s on 4 vCPUs (Intel Xeon).", "BoltzTraP2, band interpolation and search for valleys (30 atoms, 24 bands, 12 irreducible k-points): 4 s on 4 vCPUs (Intel Xeon).", "Together these used 6.4 vCPU-hours."]}}